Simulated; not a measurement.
{"formula": "Y2MgZr3N6", "space_group": "C2/m", "property": "plasma frequency and Fermi velocity", "method": {"name": "r²SCAN", "program": "The DFT code and BoltzTraP2 26.3.1", "known_error": "In our tests on 28 metals, its plasma frequencies missed the measured ones by 13% in the median and were mostly too high, most of all in the magnets Fe and FeSn, at 1.7 and 2.6 times the measured."}, "notes": ["BoltzTraP2 interpolated the bands from 1102 irreducible k-points. The sums over the Fermi surface are at 300 K, without spin–orbit coupling. The plasma frequency is Drude's, unscreened. All electrons are taken to have one mean free path λ, which isn't calculated. Correlations that make electrons heavier are left out."], "structure": {"cell": {"a": 14.396, "b": 3.287, "c": 6.621, "beta": 103.89}, "sites": [["Y", "4i", 0.3359, 0, 0.6723], ["Mg", "2a", 0, 0, 0], ["Zr", "2c", 0, 0, 0.5], ["Zr", "4i", 0.3371, 0, 0.1665], ["N", "4i", 0.1617, 0, 0.5935], ["N", "4i", 0.1671, 0, 0.0693], ["N", "4i", 0.4954, 0, 0.254]], "relaxed_in": "r²SCAN", "starting_structure": "a calculated one from the Alexandria database"}, "values": {"plasma_frequency_eV": 4.99, "rms_fermi_velocity_1e5_m_per_s": 7.86, "resistivity_times_mean_free_path_1e-16_ohm_m2": 15.9, "lowest_plasma_frequency_eV": 4.71, "highest_plasma_frequency_eV": 5.28, "resistivity_times_mean_free_path_along_best_axis_1e-16_ohm_m2": 14.3, "resistivity_times_mean_free_path_along_worst_axis_1e-16_ohm_m2": 17.7}, "ground_state": {"method": "r²SCAN", "program": "dft", "energy_above_hull_meV_per_atom": 33, "magnetic_order": "none"}, "notes_on_the_results": {"notes": ["The plasma frequency is 5.28 eV along b, 4.96 at 12° from a and 4.71 at 12° from the normal to the ab plane, with a root mean square of 4.99. On their own k-mesh, these sums have 0.20 states per eV and atom at the Fermi level.", "The resistivity times λ is 14.3 × 10⁻¹⁶ Ω m² along b, 16.0 at 15° from a and 17.7 at 15° from the normal to the ab plane, with a harmonic mean of 15.9."]}, "run_times": {"this_property": ["r²SCAN single point with band energies, 5 runs (12 atoms, 288 k-points): from 7 s (bands at 144 k-points) to 19 s (bands at 1,102 k-points) on 16 vCPUs (AMD EPYC), summing to 63 s.", "BoltzTraP2, band interpolation and Boltzmann transport, 3 runs (12 atoms, 3 bands): from 7 s (144 irreducible k-points) to 10 s (1,102 irreducible k-points) on 4 vCPUs (AMD EPYC), summing to 25 s.", "Together these used 18 vCPU-minutes."]}}